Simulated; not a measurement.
{"formula": "KLi2UCl6", "space_group": "C2/c", "property": "Bader charges", "method": {"name": "r²SCAN+U (U = 1 eV on uranium), with Bader's analysis of the density", "program": "our DFT code", "known_error": "In our tests on over 100 crystals, our DFT code's and VASP's mean charges of an element differed by 0.01 e in the median, and by about 0.3 e at most, in perchlorates, where our DFT code's match a calculation with all the electrons."}, "notes": ["A Bader charge is not an oxidation state: in a salt it's usually smaller, and in an alloy it also counts how the atoms share the space.", "Our own script averages the atoms' charges, and gives any maximum of the density on a bond between two like atoms of a non-metal or metalloid to those atoms.", "The values leave out spin–orbit coupling.", "The remaining notes are on the crystal's structure and ground state.", "The ground state's moments on uranium are the spins alone, without the orbital moments that spin–orbit coupling brings. The real moments on uranium, and their order, may be quite different, or they may vanish.", "In our tests on UO₂, CeO₂ and CeF₃, the gap in r²SCAN+U was about 1 to 3 eV too narrow (against the measured gaps in Chen and Kaltsoyannis, J. Phys. Chem. C 126, 11426, 2022; Lukens et al., Chemical Science, 2023; and Itoh et al., Journal of Luminescence, 2009).", "With spin–orbit coupling a gap in r²SCAN+U is usually too narrow, so it needn't be nearer the real one than the gap without.", "r²SCAN+U can choose the wrong magnetic order, or give one to a crystal that really has none."], "caution": "The crystal's structure or ground state is in some doubt; see the notes after the results.", "structure": {"cell": {"a": 14.06, "b": 12.431, "c": 7.858, "beta": 114.87}, "sites": [["K", "4e", 0, 0.0939, 0.25], ["Li", "8f", 0.2017, 0.4292, 0.1403], ["U", "4e", 0, 0.7229, 0.25], ["Cl", "8f", 0.1035, 0.2768, 0.1346], ["Cl", "8f", 0.1164, 0.1081, 0.6926], ["Cl", "8f", 0.1529, 0.4336, 0.8047]], "relaxed_in": "r²SCAN+U (U = 1 eV on uranium)", "starting_structure": "a calculated one from the Alexandria database"}, "values": {"mean_charges_e": {"K": 0.87, "Li": 0.91, "U": 2.14, "Cl": -0.8}, "mean_basin_volumes_Å3": {"K": 21.6, "Li": 3.8, "U": 22.4, "Cl": 37.6}}, "ground_state": {"method": "r²SCAN+U", "program": "our DFT code", "energy_above_hull_meV_per_atom": 68, "magnetic_order": "ferromagnetic", "kind_of_order_is_decided_in_this_method": false}, "notes_on_the_results": {"notes": ["The basins leave out 11% of the cell, where the density is under 0.001 electrons per bohr³.", "The remaining notes are on the crystal's structure and ground state.", "The magnetic order is undecided, since the lowest states are too close to rank with confidence."]}, "run_times": {"this_property": ["Our DFT code, r²SCAN+U single point with Bader charges (20 atoms, 75 k-points, spin-polarised): 86 s on 16 vCPUs (Intel Xeon)."]}}